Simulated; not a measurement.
{"step": "W(CO)4* → W(CO)3* + CO*", "face": "W(110)", "about": "Part of a network of reactions for the thermal atomic layer deposition of W on itself. The slab was cut from the crystal at rev-vdW-DF2's lattice (a = 3.172 Å), and is 6.7 Å thick, with its lowest 50% of atoms held. In rev-vdW-DF2's tests of this slab with Cl, CO and an adatom, a finer k-mesh than the energies' moved an energy of adsorption by up to 0.04 eV (2.1%), a wider cell (where the site was the same) by 0.010 eV (0.5%), and more held layers by 0.02 eV (0.8%), where the percentages are of those energies' mean size.", "method": "Plane-wave PAW DFT in our DFT code. rev-vdW-DF2 made the structures and vibrations, from starts that learned potentials proposed, and r²SCAN+rVV10, optB88-vdW and RPBE are single points on those structures. optB88-vdW is close kin to rev-vdW-DF2, so their agreement shows little, and RPBE has no dispersion, so it binds large fragments too weakly. A star marks what is adsorbed. Each fragment is alone in its cell on a clean face, where a film that grows is crowded and rough. Energies are electronic, with no zero-point energy unless they say so. The slab is W64, with its lowest 32 atoms held, in a cell of 1.14 nm² by 25 Å, with a dipole correction. Its k-mesh is 3×3 for structures and 3×3 for energies, which are extrapolated from a Gaussian smearing of 0.2 eV. Each energy had a search for lower electronic states. rev-vdW-DF2's also tested for a magnet, and the other methods have spin only where it found one. Wavenumbers are with the slab held still, so by the reduced mass the stretch of a bond to one of its atoms is too low, by up to about half where that atom is much the lighter. Reactants and products are each at their lowest found, and apart, from runs that aren't among those timed here. Atoms count as bonded within 1.22 times the sum of their covalent radii plus 0.1 Å, and hollows of different stacking aren't told apart.", "search": "The learned potential PET-MAD began 18 scans and 40 guesses with the bonds half made, and refined the lowest, which it also tried at 24 other places. Another learned potential climbed from 32 copies of the lowest tops. A second search began from a low pose of W(CO)4* that DFT had relaxed. DFT tried 6 of the lowest paths, and a lower one may exist. Moves between sites and conformers are taken to be faster than the step. One calculator jumped between all these structures, which is the likely cause of any warning on its trajectory's energy.", "known_errors": ["Against 15 barriers of small molecules on Ru, Rh, Ir and NiAl, derived from measurements (three are those of functionals that match molecular beams, one of them RPBE), the mean absolute error was 0.41 eV (46% of the mean size) in rev-vdW-DF2, 0.50 (55%) in r²SCAN+rVV10, 0.35 (39%) in optB88-vdW and 0.16 (18%) in RPBE. On average rev-vdW-DF2 put the 7 from the gas 0.56 eV (77%) too low, the 5 splittings on the surface 0.29 eV (31%) too low and the 3 recombinations 0.28 eV (22%) too high. In rev-vdW-DF2, 29 differences between them of over 0.2 eV (0.87 on average) were 58% off, and 86% had the right sign. So rev-vdW-DF2 missed our pass mark (0.2 eV and 25%, with differences under 50% off and 85% right in sign). RPBE met it. Trends between faces are barely tested. No measured case had a halogen, a precursor or a large ligand, or was on Mo or a silicide.", "In all 26 whole reactions that were checked against tabulated enthalpies (of metal halides, carbonyls and RuO₄), all four methods put the way from the gaseous precursor to the film too far uphill, by a mean 1.6 to 1.9 eV a molecule (47% to 57% of the mean size). Their spread doesn't show this error, and how it's shared among the steps is unknown.", "A random 162 steps were searched again on PET-MAD alone, about three times as hard and from another seed. In rev-vdW-DF2 its top was over 0.1 eV lower (about 14% of a typical barrier) in 24, and that much higher in 11. Only 10 of the lower ones were converged saddles that lead to the products, and those were at most 0.5 eV lower.", "As a test of the program alone, VASP made r²SCAN+rVV10 single points on the same structures for 1099 steps of smaller fragments without spin. Its barriers differed from our DFT code's by a mean 0.004 eV (0.6% of their mean size), and by at most 0.03."], "outcome": "The top is a saddle that was converged on DFT's forces, with a negative curvature along its mode. DFT relaxations from its two sides gave the structures before and after it. Those could stop at 0.05 eV/Å, so either may be a shelf and no true minimum.", "top_above_the_reactants_eV": {"rev-vdW-DF2": 0.94, "r²SCAN+rVV10": 1.05, "optB88-vdW": 0.82, "RPBE": 0.59, "range": "0.46 eV, 54% of their mean size (0.23 eV without RPBE)"}, "reaction_energy_eV": {"rev-vdW-DF2": -0.18, "r²SCAN+rVV10": -0.25, "optB88-vdW": -0.12, "RPBE": -0.21, "range": "0.13 eV, 68% of their mean size (0.13 eV without RPBE)", "signs": "agree"}, "rates": {"about": "By transition-state theory, at kT/h over the highest in free energy of the top and the two sides, with no tunnelling, diffusion or count of equivalent paths. Where two fragments meet, a constant is per site, and is to be multiplied by both coverages. The adsorbate's atoms vibrate harmonically on a rigid slab, with imaginary modes and those under 50 cm⁻¹ raised to that, which understates the entropy of what is loosely bound.", "°C": [200, 300, 400], "forward": {"rev-vdW-DF2_zero_point_change_to_the_top_eV": 0.0, "rev-vdW-DF2_prefactor_over_the_top_at_300_°C_per_s": "8.7e+13", "log10_rate_constant_per_s": {"rev-vdW-DF2": [3.8, 5.6, 6.9], "r²SCAN+rVV10": [2.6, 4.6, 6.1], "optB88-vdW": [5.1, 6.7, 7.8], "RPBE": [7.6, 8.7, 9.6], "range": [5.0, 4.1, 3.5], "range_without_RPBE": [2.5, 2.1, 1.7]}}, "backward": {"rev-vdW-DF2_zero_point_change_to_the_top_eV": 0.05, "rev-vdW-DF2_prefactor_over_the_top_at_300_°C_per_s": "5.9e+13", "log10_rate_constant_per_s": {"rev-vdW-DF2": [1.3, 3.6, 5.1], "r²SCAN+rVV10": [-0.6, 1.9, 3.7], "optB88-vdW": [3.2, 5.1, 6.4], "RPBE": [4.8, 6.4, 7.5], "range": [5.4, 4.5, 3.8], "range_without_RPBE": [3.8, 3.2, 2.7]}}}, "in_rev-vdW-DF2": {"apart": {"W(CO)4*": "W to 4 W; C to 2 W; C to 3 W (×2); O to 1 W (×2); C to 1 W", "W(CO)3*": "W to 4 W; C to 3 W (×3); O to 1 W (×2)", "CO*": "C to 2 W; O to 1 W"}, "along_the_path": {"before": {"eV_against_the_top_on_the_structures_mesh": -0.94, "parting_W1–O3_Å": 2.23, "bonded": "W to 4 W; C to 2 W; C to 3 W (×2); O to 1 W (×2); C to 1 W"}, "top": {"eV_against_the_top_on_the_structures_mesh": 0.0, "parting_W1–O3_Å": 2.41, "bonded": "W to 4 W; C to 2 W; C to 3 W; O to 1 W; C to 1 W"}, "after": {"eV_against_the_top_on_the_structures_mesh": -0.16, "parting_W1–O3_Å": 3.88, "bonded": "W to 4 W; C to 1 W (×2); C to 3 W; O to 1 W"}}, "at_the_top": {"bonds_to_the_slab_Å": {"W1–W(s)": [2.62, 2.63, 3.02, 3.02], "C2–W(s)": [2.03, 2.55], "C6–W(s)": [2.24, 2.27, 2.32], "O7–W(s)": [2.04], "C8–W(s)": [1.98]}, "own_bonds_Å": {"W1–O3": 2.41, "C2–O3": 1.21, "W1–C4": 2.05, "C4–O5": 1.15, "W1–C6": 2.08, "C6–O7": 1.34, "W1–C8": 2.29, "W1–O9": 2.27, "C8–O9": 1.23}, "bader_charge_e": -2.0, "bader_charges_e": {"W1": 1.09, "C2": 0.42, "O3": -1.14, "C4": 0.81, "O5": -1.08, "C6": -0.24, "O7": -1.03, "C8": 0.27, "O9": -1.11}, "work_function_eV": {"clean": 5.02, "with_it": 5.38}, "d_band_centre_of_the_bonded_atoms_when_clean_eV": 0.0, "largest_move_of_a_slab_atom_Å": 0.18, "wavenumbers_cm-1": "32i 32 59 75 99 128 141 161 164 248 290 327 363 373 377 388 394 402 411 434 447 510 542 1108 1557 1611 1974", "structure_Å": "W1 0.00 0.00 2.07; C2 -0.01 2.73 1.83; O3 0.03 2.25 2.95; C4 0.83 -1.33 3.38; O5 1.33 -2.13 4.05; C6 2.00 0.25 1.58; O7 3.11 0.78 2.11; C8 -2.21 0.59 1.96; O9 -2.00 0.20 3.10; W(s) -0.96 -1.41 0.07; W(s) -1.94 1.21 0.10; W(s) 1.79 -1.39 0.07; W(s) 0.83 1.26 -0.08; W(s) -0.07 3.78 0.10; W(s) 3.59 1.20 0.18"}}, "notes_on_the_results": {"doubts": ["W(CO)4* has a ligand that touches its W only by another atom than the usual C, which is 2.70 Å away."]}, "run_times": ["a search for a fragment's poses with the learned potential PET-MAD (73 atoms): 845 s on 16 vCPUs (Intel Xeon).", "a search for a step's saddles with the learned potential PET-MAD, 2 runs (73 atoms): 854 to 1,094 s each on 16 vCPUs (AMD EPYC, Intel Xeon).", "rev-vdW-DF2 search for a saddle and its ends in our DFT code, with the learned potential PET-MAD choosing the steps, 3 runs (73 atoms): 421 to 3,013 s each on 16 vCPUs (AMD EPYC, Intel Xeon).", "rev-vdW-DF2 relaxation of a slab in our DFT code (64 atoms): 78 s on 16 vCPUs (Intel Xeon).", "rev-vdW-DF2 single point on a slab in our DFT code, with a search for lower electronic states, 3 runs (64 to 73 atoms): 122 to 973 s each on 16 vCPUs (AMD EPYC, Intel Xeon).", "r²SCAN+rVV10 single point on a slab in our DFT code, with a search for lower electronic states, 2 runs (64 to 73 atoms): 151 to 177 s each on 16 vCPUs (AMD EPYC).", "optB88-vdW single point on a slab in our DFT code, with a search for lower electronic states, 2 runs (64 to 73 atoms): 45 to 56 s each on 16 vCPUs (AMD EPYC).", "RPBE single point on a slab in our DFT code, with a search for lower electronic states, 2 runs (64 to 73 atoms): 29 to 95 s each on 16 vCPUs (AMD EPYC, Intel Xeon).", "searches for saddles and their ends with a learned potential, and not DFT (73 atoms): 28 s on one shared H100.", "rev-vdW-DF2 force constants of an adsorbate by finite differences in our DFT code, 2 runs (73 atoms): 1,753 to 2,151 s each on 16 vCPUs (Intel Xeon)."]}